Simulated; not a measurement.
{"formula": "MoTe4Br", "space_group": "P-1", "property": "Seebeck coefficient against doping and temperature", "of": {"carriers": "holes"}, "method": {"name": "Boltzmann equation at a constant relaxation time, on HSE06's bands with spin–orbit coupling, as our own script fitted them to its levels and r²SCAN's", "program": "The DFT code and BoltzTraP2 26.3.1", "known_error": "In our tests on 16 doped crystals with gaps under 1 eV in r²SCAN, it missed 66 measured coefficients by 20 μV/K in the median, and nine in ten by under 70."}, "notes": ["Each mass is that of one parabolic band with as many holes and the same conductivity or Seebeck coefficient.", "The values without an axis are for grains of all orientations side by side. In so low a symmetry the axes are the conductivity's principal ones, which are found anew at each doping and temperature.", "While one sign of carrier conducts, the coefficient depends on how the relaxation time changes with energy, and not on its length. The second set of values has scattering in proportion to the density of states, which in doped crystals missed measurements by more, nearly always falling short, and sometimes had the wrong sign.", "The highest power factor is sought among the dopings of 10¹⁷ to 10²¹ per cm³ that give the coefficient the carriers' own sign, and leave the Fermi level within 0.5 eV of the gap.", "Doping only moves the Fermi level in the static crystal's bands, which is crude at 10²¹ per cm³. Phonon drag and polarons are left out, and whether the crystal can be so doped or so heated isn't calculated.", "The remaining notes are on the crystal's structure and ground state.", "Without spin–orbit coupling, a narrow gap in r²SCAN+rVV10 of a compound of Sb, Te, Hg or Tl can be too wide as well as too narrow."], "caution": "Some of these results are doubtful; see the notes after them.", "values": {"net_doping_per_cm3": [1e+18, 1e+19, 1e+20, 1e+21], "seebeck_coefficient_microvolt_per_K": {"300 K": [584, 387, 198, 50], "600 K": [666, 468, 272, 91], "900 K": [673, 509, 312, 122]}, "seebeck_coefficient_with_scattering_by_density_of_states_microvolt_per_K": {"300 K": [528, 331, 144, 26], "600 K": [619, 421, 227, 71], "900 K": [619, 475, 279, 105]}, "seebeck_coefficient_by_axis_microvolt_per_K": {"best conducting": {"300 K": [570, 373, 182, 57], "600 K": [644, 446, 250, 134], "900 K": [735, 549, 354, 168]}, "second": {"300 K": [589, 392, 203, 53], "600 K": [680, 483, 290, 61], "900 K": [618, 479, 282, 79]}, "third": {"300 K": [609, 412, 223, 33], "600 K": [683, 484, 282, 50], "900 K": [653, 486, 286, 72]}}, "conductivity_over_relaxation_time_1e18_per_ohm_m_s": {"300 K": [0.029, 0.29, 2.7, 17], "600 K": [0.021, 0.21, 2.0, 15], "900 K": [0.017, 0.17, 1.6, 13]}, "conductivity_over_relaxation_time_by_axis_1e18_per_ohm_m_s": {"best conducting": {"300 K": [0.041, 0.4, 3.7, 21], "600 K": [0.026, 0.26, 2.4, 20], "900 K": [0.02, 0.2, 2.0, 20]}, "second": {"300 K": [0.028, 0.28, 2.7, 19], "600 K": [0.022, 0.22, 2.1, 15], "900 K": [0.019, 0.18, 1.7, 12]}, "third": {"300 K": [0.017, 0.17, 1.7, 13], "600 K": [0.015, 0.15, 1.5, 9.8], "900 K": [0.012, 0.12, 1.2, 7.6]}}, "undoped_seebeck_coefficient_microvolt_per_K": {"600 K": -482, "900 K": -344}, "undoped_seebeck_coefficient_with_scattering_by_density_of_states_microvolt_per_K": {"600 K": -744, "900 K": -472}, "undoped_seebeck_coefficient_by_axis_microvolt_per_K": {"best conducting": {"600 K": -730, "900 K": -561}, "second": {"600 K": -229, "900 K": -184}, "third": {"600 K": 19, "900 K": 117}}, "undoped_conductivity_over_relaxation_time_1e18_per_ohm_m_s": {"600 K": 4.8e-05, "900 K": 0.0051}, "undoped_conductivity_over_relaxation_time_by_axis_1e18_per_ohm_m_s": {"best conducting": {"600 K": 8.5e-05, "900 K": 0.0088}, "second": {"600 K": 3.4e-05, "900 K": 0.0035}, "third": {"600 K": 2.5e-05, "900 K": 0.0029}}, "undoped_carriers_of_each_sign_per_cm3": {"600 K": 690000000000000.0, "900 K": 9.2e+16}, "fermi_level_below_the_valence_band_top_eV": {"300 K": [-0.11, -0.05, 0.01, 0.14], "600 K": [-0.29, -0.17, -0.05, 0.12], "900 K": [-0.48, -0.31, -0.12, 0.1]}, "conductivity_mass_in_electron_masses": {"300 K": [0.98, 0.99, 1.0, 1.6], "600 K": [1.3, 1.3, 1.4, 1.9], "900 K": [1.7, 1.7, 1.7, 2.2]}, "seebeck_mass_in_electron_masses": {"300 K": [2.0, 2.0, 2.0, 1.7], "600 K": [1.9, 1.9, 1.9, 1.6], "900 K": [1.8, 1.8, 1.7, 1.5]}, "highest_power_factor_over_relaxation_time_1e10_W_per_m_K2_s": {"300 K": 11, "600 K": 19, "900 K": 23}, "doping_at_that_power_factor_per_cm3": {"300 K": 2e+20, "600 K": 3e+20, "900 K": 5e+20}, "seebeck_coefficient_at_that_power_factor_microvolt_per_K": {"300 K": 158, "600 K": 178, "900 K": 184}, "gap_of_these_bands_eV": 1.29}, "structure": {"cell": {"a": 6.848, "b": 7.882, "c": 7.962, "alpha": 112.76, "beta": 102.87, "gamma": 101.44}, "sites": [["Mo", "2i", 0.2177, 0.5001, 0.4985], ["Te", "2i", 0.0354, 0.3851, 0.7283], ["Te", "2i", 0.1214, 0.8311, 0.6748], ["Te", "2i", 0.3895, 0.3578, 0.1906], ["Te", "2i", 0.4611, 0.2625, 0.5646], ["Br", "2i", 0.2561, 0.901, 0.083]], "relaxed_in": "r²SCAN+rVV10", "starting_structure": "a calculated one from the Materials Project"}, "ground_state": {"method": "r²SCAN+rVV10", "program": "dft", "energy_above_hull_meV_per_atom": 0, "magnetic_order": "none"}, "notes_on_the_results": {"notes": ["The bands are r²SCAN's, corrected by a fit to HSE06's own levels at 40 k-points. Near the edges the fit misses a point that is left out of it by about 4 meV, on average.", "The bands have a gap of 1.29 eV, against a gap of 0.93 eV in r²SCAN with spin–orbit coupling.", "Within 0.3 eV of their top, the valence bands have maxima at a point near k = (−0.02, 0.18, 0.28) (2 valleys) and at the zone-boundary point k = (0, 0.5, −0.5) (one valley). Here k is in the reciprocal axes of the conventional cell. Valleys with a barrier of under 15 meV between them count as one. Where two bands cross, the interpolation can make the crossing look like a valley.", "The sums count the calculated bands' states within 1.2 eV of the band edges, with BoltzTraP2's limit on the Fermi function's argument (fd._FD_XMAX) set to 60. For the second set, our script finds the mean squared velocity at each energy in bins of 0.005 meV, on up to eight randomly shifted k-meshes.", "BoltzTraP2 interpolated the bands from 590 k-points that symmetry leaves distinct, and misses further points near the edges by about 1 meV. As a check, the sums were repeated with those further points in the interpolation, with other random shifts. That changes the given tables of Seebeck coefficients and conductivities by 1% or less, with a coefficient's size taken as at least 86 μV/K and at most 500.", "The undoped crystal's own electrons and holes change the coefficient by 10 μV/K or more up to 10¹⁸ per cm³ at 900 K, and the second set's often at heavier doping and lower temperature too. Those values hang on the gap, and on giving electrons and holes the same relaxation time.", "The undoped values hang on the gap, and the coefficient above all on the assumption that electrons and holes have the same relaxation time. At 600 and 900 K they hold only for a perfect crystal, since a real one's defects can outnumber so few carriers. At 300 K so few carriers cross the gap that they aren't given."]}, "run_times": {"this_property": ["r²SCAN single point (12 atoms, 36 k-points): 19 s on 4 vCPUs (AMD EPYC).", "r²SCAN single point (12 atoms, 120 k-points): 13 s on 16 vCPUs (AMD EPYC).", "r²SCAN single point with band energies, 3 runs (12 atoms, 80 k-points): from 11 s (bands at 15 k-points) to 26 s (bands at 204 k-points) on 16 vCPUs (AMD EPYC), summing to 52 s.", "r²SCAN+SOC single point with band energies, 12 runs (12 atoms, 60 k-points): from 32 s (bands at 21 k-points) to 2.2 min (bands at 76 k-points) on 16 vCPUs (Intel Xeon), summing to 15 min.", "Gaussian-process model of a hybrid's correction to the bands, 3 runs: 3 s each on 4 vCPUs (Intel Xeon), summing to 9 s.", "HSE06+SOC single point with band energies, 4 runs (12 atoms, 18 k-points, light settings): from 95 s (bands at 6 k-points) to 3.6 min (bands at 9 k-points) on 32 vCPUs (Intel Xeon), summing to 11 min.", "BoltzTraP2, band interpolation and Boltzmann transport, 2 runs (12 atoms, 11 bands): 12 s (590 irreducible k-points) and 16 s (626 irreducible k-points) on 4 vCPUs (AMD EPYC).", "BoltzTraP2, band interpolation and search for valleys (12 atoms, 11 bands, 590 irreducible k-points): 4 s on 4 vCPUs (Intel Xeon).", "Together these used 10 vCPU-hours."]}}